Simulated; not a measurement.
{"formula": "SrNbIr2Al", "space_group": "I-4m2", "property": "optical response and colour of a metal", "method": {"name": "r²SCAN", "program": "dft", "known_error": "In our tests on 21 metals, its reflectance near 633 nm missed the measured one by 4 percentage points in the median, but by 19 to 28 in copper, TiN and AuAl₂, and in an earlier test by 38 in VN."}, "notes": ["The spectrum is that of independent particles, without local fields or spin–orbit coupling. The free electrons' damping isn't calculated, but taken as 0.1 eV. The transitions between bands are smeared by 0.1 eV, and their lifetimes, which would smooth peaks and dips, are left out.", "A reflectance is a flat surface's at normal incidence, and the colour is that of its mirror reflection in daylight. They and ε are means over polarisations. The film is free-standing and has that mean ε, and the sunlight is AM1.5G. The sphere is far smaller than the wavelength, and a value for a range is a mean over photon energy. The dip is the lowest clear local minimum from 390 to 750 nm, and its place is only rough.", "The lowest plasmon is taken as the first energy at which ε₁ rises through zero with an ε₂ under 2, or under 5 if that zero is sharp. The strongest peak of energy loss can lie far higher. Over 8 eV ε₁ often grazes zero, so the plasmon can be many eV wide, and another zero could have counted. Its energy hasn't been tested against measurement."], "structure": {"cell": {"a": 4.256, "c": 11.075}, "sites": [["Sr", "2a", 0, 0, 0], ["Nb", "2c", 0, 0.5, 0.25], ["Ir", "4e", 0, 0, 0.3817], ["Al", "2d", 0, 0.5, 0.75]], "relaxed_in": "r²SCAN", "starting_structure": "a calculated one from the Alexandria database"}, "values": {"unscreened_plasma_energy_of_free_electrons_eV": 3.17, "least_unscreened_plasma_energy_over_polarisations_eV": 3.08, "polarisation_of_plasmon_and_onset": "none, as they are those of the mean ε", "lowest_plasmon_eV": 14.73, "interband_onset_eV": null, "reflectance_percent": {"450 nm": 45, "550 nm": 47, "633 nm": 49, "650 nm": 47}, "permittivity_at_633_nm": {"ε1": 9.2, "ε2": 19}, "dip_in_reflectance": {"wavelength_nm": 720, "reflectance_percent": 42}, "interband_ε2": {"0.5 eV": 45, "0.75 eV": 40, "1 eV": 26, "1.25 eV": 22, "1.5 eV": 16, "2 eV": 19, "3 eV": 15, "5 eV": 9.0}, "colour_CIELAB": {"L*": 75, "a*": 1, "b*": 3, "C*": 3}, "sunlight_absorbed_by_an_opaque_piece_percent": 49, "daylight_through_a_10_nm_film_percent": 24, "width_of_hyperbolic_range_eV": 0.0, "absorption_of_a_small_sphere_in_water_um2_per_um3": {"400 to 700 nm": 14, "700 to 1350 nm": 6.7}, "mean_interband_ε2_from_800_to_2500_nm": 29}, "ground_state": {"method": "r²SCAN", "program": "dft", "energy_above_hull_meV_per_atom": 55, "magnetic_order": "none"}, "notes_on_the_results": {"notes": ["The free electrons' plasma energy is 3.17 eV (3.2 across c and 3.1 along c). The mean ε₁ first rises through zero at 1.20 eV, but with an ε₂ of 23 that is too damped to count as a plasmon. The lowest zero that is sharp, or has little loss, is the plasmon at 14.73 eV.", "Up to 8 eV, the mean ε₂ of the transitions between bands has local peaks of 21 at 2.1 eV and 16 at 4.2 eV. It is already over 1 at 0.3 eV, the lowest energy that is looked at, so no onset is given. A clear window, in which it stays under 1 just above the plasmon, is looked for only where the plasmon lies under 5 eV.", "At 633 nm, depending on the polarisation, it reflects 48% across c and 50% along c, a contrast of 3 points by the unrounded values.", "Between 0.5 and 5 eV, a small sphere of it in water absorbs with its most prominent peak at 1.64 eV, where its cross-section for each volume is 9.9 μm² per μm³ and ε is 1.0 + 13i for the polarisation that absorbs most. By 5 eV that cross-section has risen further, to 59. The sphere's plasmon needs ε₁ near −3.5 and a small ε₂.", "From 2.43 eV to 3.28 eV, ε₁ is negative for one polarisation and positive for another, and that is the widest of several such stretches. But to count as hyperbolic it has to be larger in size than ε₂ in both, and no such range is 0.05 eV wide. Within that stretch it comes nearest at 2.56 eV, where ε is 5.0 + 12i across c and −6.7 + 22i along c."]}, "run_times": {"this_property": ["r²SCAN single point with independent-particle optics (5 atoms, 576 k-points, 81 bands, k·p interpolation between the k-points): 42 s on 4 vCPUs (AMD EPYC)."]}}